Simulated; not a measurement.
{"formula": "SnGeS2", "space_group": "Pmc2_1", "property": "Seebeck coefficient against doping and temperature", "of": {"carriers": "holes"}, "method": {"name": "Boltzmann equation at a constant relaxation time, on r²SCAN's bands with spin–orbit coupling and without rVV10", "program": "The DFT code and BoltzTraP2 26.3.1", "known_error": "In our only tests with gaps over 1 eV in r²SCAN, on three oxides and TiCoSb, whose gaps reach 2.2 eV, it fell short of all 14 measured coefficients, typically by a third. Our checks add no k-points between the lines that a note describes, so a value can occasionally be off by several times what they show, above all where many bands cross near an edge, as in a supercell."}, "notes": ["Each mass is that of one parabolic band with as many holes and the same conductivity or Seebeck coefficient. Those are of the holes alone, and count the undoped crystal's own among them.", "The values without an axis are for grains of all orientations side by side.", "While one sign of carrier conducts, the coefficient depends on how the relaxation time changes with energy, and not on its length. The second set of values has scattering in proportion to the density of states, which in doped crystals missed measurements by more, nearly always falling short, and sometimes had the wrong sign.", "Doping only moves the Fermi level in the static crystal's bands, which is crude at 10²¹ per cm³. Phonon drag and polarons are left out, and whether the crystal can be so doped or so heated isn't calculated."], "caution": "Some of these results are doubtful; see the notes after them.", "values": {"net_doping_per_cm3": [1e+18, 1e+19, 1e+20, 1e+21], "seebeck_coefficient_microvolt_per_K": {"300 K": [428, 237, 106, 60], "600 K": [573, 378, 213, 111], "900 K": [627, 478, 293, 149]}, "seebeck_coefficient_with_scattering_by_density_of_states_microvolt_per_K": {"300 K": [372, 180, 17, 10], "600 K": [464, 268, 87, 16], "900 K": [503, 342, 155, 42]}, "seebeck_coefficient_by_axis_microvolt_per_K": {"a": {"300 K": [429, 238, 99, 56], "600 K": [566, 371, 204, 112], "900 K": [649, 474, 290, 155]}, "b": {"300 K": [425, 232, 83, 37], "600 K": [537, 341, 168, 86], "900 K": [554, 430, 247, 127]}, "c": {"300 K": [427, 241, 159, 71], "600 K": [633, 440, 274, 119], "900 K": [649, 521, 331, 151]}}, "conductivity_over_relaxation_time_1e18_per_ohm_m_s": {"300 K": [0.053, 0.52, 4.6, 25], "600 K": [0.042, 0.41, 3.7, 24], "900 K": [0.033, 0.31, 3.0, 23]}, "conductivity_over_relaxation_time_by_axis_1e18_per_ohm_m_s": {"a": {"300 K": [0.081, 0.81, 7.2, 33], "600 K": [0.062, 0.61, 5.4, 33], "900 K": [0.047, 0.46, 4.3, 32]}, "b": {"300 K": [0.05, 0.5, 4.1, 10], "600 K": [0.034, 0.34, 2.7, 11], "900 K": [0.023, 0.21, 1.9, 11]}, "c": {"300 K": [0.027, 0.27, 2.6, 32], "600 K": [0.028, 0.28, 2.9, 29], "900 K": [0.029, 0.28, 2.8, 26]}}, "undoped_seebeck_coefficient_microvolt_per_K": {"600 K": -203, "900 K": -211}, "undoped_seebeck_coefficient_with_scattering_by_density_of_states_microvolt_per_K": {"600 K": null, "900 K": -159}, "undoped_seebeck_coefficient_by_axis_microvolt_per_K": {"a": {"600 K": 280, "900 K": 140}, "b": {"600 K": -388, "900 K": -394}, "c": {"600 K": -490, "900 K": -342}}, "undoped_conductivity_over_relaxation_time_1e18_per_ohm_m_s": {"600 K": 0.00017, "900 K": 0.011}, "undoped_conductivity_over_relaxation_time_by_axis_1e18_per_ohm_m_s": {"a": {"600 K": 0.00017, "900 K": 0.01}, "b": {"600 K": 0.00018, "900 K": 0.011}, "c": {"600 K": 0.00017, "900 K": 0.013}}, "undoped_carriers_of_each_sign_per_cm3": {"600 K": 1700000000000000.0, "900 K": 1.3e+17}, "fermi_level_below_the_valence_band_top_eV": {"300 K": [-0.06, 0.0, 0.11, 0.27], "600 K": [-0.2, -0.08, 0.06, 0.25], "900 K": [-0.38, -0.2, -0.01, 0.22]}, "conductivity_mass_in_electron_masses": {"300 K": [0.53, 0.54, 0.61, 1.1], "600 K": [0.68, 0.69, 0.77, 1.2], "900 K": [0.89, 0.9, 0.95, 1.2]}, "seebeck_mass_in_electron_masses": {"300 K": [0.6, 0.61, 0.83, 2.0], "600 K": [0.93, 0.95, 1.2, 2.0], "900 K": [1.4, 1.4, 1.5, 2.0]}, "highest_power_factor_over_relaxation_time_1e10_W_per_m_K2_s": {"300 K": 9.1, "600 K": 30, "900 K": 51}, "doping_at_that_power_factor_per_cm3": {"300 K": 1e+21, "600 K": 1e+21, "900 K": 1e+21}, "seebeck_coefficient_at_that_power_factor_microvolt_per_K": {"300 K": 60, "600 K": 111, "900 K": 149}, "with_a_coefficient_of_at_least_100_microvolt_per_K": {"highest_power_factor_over_relaxation_time_1e10_W_per_m_K2_s": {"300 K": 5.7}, "doping_at_that_power_factor_per_cm3": {"300 K": 1e+20}, "seebeck_coefficient_at_that_power_factor_microvolt_per_K": {"300 K": 101}}, "gap_of_these_bands_eV": 1.06}, "structure": {"cell": {"a": 3.777, "b": 4.446, "c": 10.802}, "sites": [["Sn", "2a", 0, 0.1217, 0], ["Ge", "2b", 0.5, 0.3877, 0.2381], ["S", "2a", 0, 0.262, 0.7571], ["S", "2b", 0.5, 0.273, 0.4552]], "relaxed_in": "r²SCAN+rVV10", "starting_structure": "a calculated one from the Open Quantum Materials Database"}, "ground_state": {"method": "r²SCAN+rVV10", "program": "dft", "energy_above_hull_meV_per_atom": 20, "magnetic_order": "none"}, "notes_on_the_results": {"notes": ["The undoped crystal's own electrons and holes change the coefficient by 10 μV/K or more up to 10¹⁸ per cm³ at 900 K, and the second set's often at heavier doping and lower temperature too. Those values hang on the gap, and on giving electrons and holes the same relaxation time. r²SCAN usually makes a gap too narrow. HSE06 gives these bands a gap of 1.28 eV.", "The bands have a gap of 1.06 eV, against a gap of 1.08 eV without spin–orbit coupling.", "Within 0.3 eV of their top, the valence bands have maxima at the zone-boundary point k = (0, 0.5, 0) (one valley), at a point near k = (0.06, 0.27, 0) (2 valleys, in one spin–orbit branch, 0.14 eV lower), at a point near k = (0.05, 0.29, 0) (2 valleys, in one spin–orbit branch, 0.17 eV lower) and at the zone-boundary point k = (0, 0.5, 0.5) (one valley, in one spin–orbit branch, 0.24 eV lower). Here k is in the reciprocal axes of the conventional cell. Valleys with a barrier of under 15 meV between them count as one. Where the coupling parts the spins, a valley that is named for a point may lie beside it. Where two bands cross, the interpolation can make the crossing look like a valley.", "The sums count the calculated bands' states within 1.2 eV of the band edges, with BoltzTraP2's limit on the Fermi function's argument (fd._FD_XMAX) set to 60. For the second set, our script finds the mean squared velocity at each energy in bins of 0.005 meV, on up to eight randomly shifted k-meshes.", "BoltzTraP2 interpolated the bands from 1,148 k-points that symmetry leaves distinct, and misses further points near the edges by about 3 meV. The crystal's lattice planes lie up to 10.8 Å apart, so each k-point near a band edge was put on a line of 12 across the zone, at right angles to those planes. As a check, the sums were repeated with lines of half as many, and with a Fourier series that is smoother from one line to the next, each time with other random shifts. That changes the given tables of Seebeck coefficients and conductivities by 1% or less, with a coefficient's size taken as at least 86 μV/K and at most 500. Any that it changes by over 5%, or doesn't give, is null, as is an axis's coefficient wherever its conductivity is. So is any mass or power factor that rests on one, or itself changes by over 10%, or whose best doping isn't settled.", "The undoped values hang on the gap, and the coefficient above all on the assumption that electrons and holes have the same relaxation time. At 600 K they hold only for a perfect crystal, since a real one's defects can outnumber so few carriers. At 300 K so few carriers cross the gap that they aren't given.", "The highest power factor is sought among the dopings of 10¹⁷ to 10²¹ per cm³ that give the coefficient the carriers' own sign, and leave the Fermi level within 0.5 eV of the gap. At 300, 600 and 900 K it is still rising at one of those limits. At 300 K its coefficient is under 100 μV/K in size, so the carriers' own conduction of heat would leave a poor thermoelectric.", "The remaining notes are on the crystal's structure and ground state.", "At its size, the gap in r²SCAN+rVV10 is typically 20 to 40% too narrow, by our tests, and can be under half the real one."]}, "run_times": {"this_property": ["r²SCAN single point, 2 runs (8 atoms): 8 s (60 k-points) and 15 s (210 k-points) on 4 vCPUs (AMD EPYC).", "r²SCAN single point with band energies, 3 runs (8 atoms, 60 k-points): from 8 s (bands at 7 k-points) to 18 s (bands at 86 k-points) on 4 vCPUs (AMD EPYC), summing to 37 s.", "r²SCAN+SOC single point with band energies, 3 runs (8 atoms, 60 k-points): from 16 s (bands at 48 k-points) to 33 s (bands at 244 k-points) on 16 vCPUs, summing to 75 s.", "r²SCAN+SOC single point with band energies, 3 runs (8 atoms, 60 k-points): from 4.0 min (bands at 231 k-points) to 8.0 min (bands at 230 k-points) on 4 vCPUs (Intel Xeon), summing to 19 min.", "BoltzTraP2, band interpolation and Boltzmann transport, 3 runs (8 atoms, 16 bands): from 23 s (1,148 irreducible k-points) to 27 s (984 irreducible k-points) on 4 vCPUs (AMD EPYC), summing to 74 s.", "BoltzTraP2, band interpolation and search for valleys (8 atoms, 16 bands, 462 irreducible k-points): 7 s on 4 vCPUs (AMD EPYC).", "Together these used 1.7 vCPU-hours."]}}